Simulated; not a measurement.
{"formula": "Bi2OSe2", "space_group": "P4/nmm", "property": "barrier to an ion's migration", "of": {"ion": "Bi", "charge": 3, "mechanism": "vacancy", "path": "the easiest"}, "method": {"name": "r²SCAN+rVV10 in a supercell, on paths from nudged elastic bands in the learned potential PET-MAD", "program": "The DFT code, with UPET 0.3.1 and ASE 3.30 for the paths", "known_error": ""}, "notes": ["The barrier is the least energy, above the lowest form of one isolated vacancy, at which the hops that were found join into an endless path. The energy to make the vacancy, its binding to other defects, and zero-point motion are left out.", "The supercell has 80 atoms and repeats every 11.4 Å, with the crystal's lattice held. The vacancy is made by removing Bi³⁺, against a uniform background charge, so no polaron goes with it. A real vacancy may take a lower charge than that.", "The potential's own figures and the size corrections come from structures that the learned potential PET-MAD relaxed and DFT didn't. The potential was trained on r²SCAN, and has no notion of charge.", "Each energy has its own size correction, for the strain between the defect and its periodic copies, which the potential finds in a cell of 320 atoms. By a sum over point charges, the charge's interaction with its copies makes the barrier too high by about 1.0 eV divided by the static permittivity, which wasn't calculated.", "An element's sites are numbered in the order in which the structure lists them.", "The search follows a limited number of forms and hops, and can miss a lower path.", "Fixed settings of the search for hops, unless a run says otherwise: BFGS relaxes the defect's forms to 0.015 eV/Å or for 150 steps, whichever comes first. Each hop is first relaxed halfway along, in up to 5 of the roomiest ways past the atoms in between. Only hops that may bear on a barrier, and a few more, get a band, by one of those ways. Another way gets one only if its middle lies below that band's top, so a lower way can be missed. A band starts with 5 to 9 images between its ends, and has springs of 1 eV/Å² and the improved tangent. FIRE moves it to 0.3 eV/Å or for 25 steps, and then, with its top image climbing and looser limits for the others, to 0.04 eV/Å or for 80 steps. A band that passes a resting place is split there. A top image that hasn't settled is then moved on its own, by BFGS. A hop is given up if its ends relax to other places, if over 0.12 eV/Å is left on its top image, or if an atom jumps over 2.2 Å between images. In a larger cell BFGS relaxes each form and saddle to 0.01 eV/Å or for 110 steps, with a saddle kept from moving along its unstable mode, or along its band if none is found. It counts as lost there if its fastest atom's distance to one of its 4 nearest neighbours changes by over 0.3 Å. Any band still running 120 minutes into the search is stopped, and so is any relaxation at 180 minutes.", "Fixed settings of the denser bands in PET-MAD: up to 12 hops that still have no saddle, and may decide the easiest path or the barrier that was asked for, get such bands from two starts, and keep the lower. Those have 7 to 35 images between their ends, whatever number the run has set, and springs of 5 eV/Å². FIRE moves them whole for up to 250 steps, and only then do their top images climb, by BFGS. They are given up 220 minutes into the search, and in this potential the search's other two limits on time are 180 minutes longer than usual.", "Fixed settings of DFT's correction of a hop: it takes up to 10 quasi-Newton steps, which start from the potential's force constants and move no atom over 0.2 Å. They end once the next is predicted to change the energy by under 0.02 eV, or 0.06 after the last that is allowed, and that change is added. A saddle whose first forces reach 0.15 eV/Å (rms) is also tested by a step off it, if any step is left.", "The values leave out spin–orbit coupling.", "The remaining notes are on the crystal's structure and ground state.", "The ground state's two gaps alone don't show whether spin–orbit coupling has inverted the bands.", "Without spin–orbit coupling, the gap in r²SCAN+rVV10 of a compound of Pb, Bi or Po can be far wider than the real one, as it is in PbTe and Bi₂Te₃.", "With spin–orbit coupling a gap in r²SCAN+rVV10 is usually too narrow, unless the bands are inverted, so it needn't be nearer the real one than the gap without."], "structure": {"origin_choice": 2, "cell": {"a": 4.04, "c": 14.621}, "sites": [["Bi", "2c", 0.25, 0.25, 0.0835], ["Bi", "2c", 0.25, 0.25, 0.6365], ["O", "2a", 0.75, 0.25, 0], ["Se", "2c", 0.25, 0.25, 0.3999], ["Se", "2c", 0.25, 0.25, 0.8168]], "relaxed_in": "r²SCAN+rVV10", "starting_structure": "a calculated one from the Materials Project"}, "values": {"barrier_eV": 0.71, "path_crosses_the_crystal": "in the ab plane", "hops_calculated_in_DFT": [{"between": "Bi2 and Bi2", "length_Å": 4.04, "direction": "along a", "saddle_above_the_lowest_form_eV": 0.71}], "neighbours_of_the_moving_ion": {"at_the_limiting_saddle": "4 Se at 2.72 to 3.10 Å", "nearest_other_atom_there": "Se at 3.36 Å", "nearest_Se_there_had_they_not_moved": "2.46 to 3.89 Å", "nearest_Se_when_it_is_on_its_lattice_site": "5 at 2.64 to 2.91 Å"}, "size_correction_in_the_barrier_eV": 0.05, "by_the_learned_potential_alone": {"barrier_eV": 0.54, "energies_along_the_limiting_hop_without_size_correction_eV": [0.01, 0.02, 0.04, 0.03, 0.03, 0.04, 0.07, 0.14, 0.27, 0.42, 0.48, 0.44, 0.41, 0.4, 0.39, 0.38, 0.37, 0.37, 0.37, 0.38, 0.39, 0.4, 0.41, 0.45, 0.49, 0.4, 0.24, 0.12, 0.06, 0.04, 0.03, 0.03, 0.05, 0.03, 0.02, 0.01], "limiting_hop_bows_by_Å": 0.8}}, "ground_state": {"method": "r²SCAN+rVV10", "program": "dft", "energy_above_hull_meV_per_atom": 32, "magnetic_order": "none"}, "notes_on_the_results": {"notes": ["As the potential relaxes it, without DFT, the vacancy is lowest at Bi2. It is 1.69 eV higher at Bi1.", "In the potential, and before any correction for the cell's size, the limiting hop has a resting place on the way, 0.12 eV below the saddle.", "On the potential's vacancy and saddle, r²SCAN+rVV10 found forces of 0.12 eV/Å (rms). Relaxing them in r²SCAN+rVV10 moved atoms by up to 0.14 Å. That took 1 step for the vacancy and 1 step for the saddle.", "Of 7 candidate hops, the potential has a finished band for 6. The search dropped 1 of the 7 beforehand, for lying over about 5 eV halfway or for sliding to another resting place. With no correction for the cell's size, it has the limiting hop's top at 0.49 eV. The lowest hops that this calculation left to the potential are one from Bi2 to Bi2, of 4.91 Å along ⟨221⟩, with its top at 1.73 eV; one from Bi2 to Bi2, of 5.71 Å along ⟨110⟩, at 2.46 eV; one from Bi2 to Bi1, of 4.99 Å, at 2.52 eV.", "Joining hops into one network in all three directions takes 4.68 eV without a size correction, by a calculation that rests partly on structures which only the potential relaxed.", "In the supercell the potential has 0.49 eV for the saddle that limits its own easiest path, and on the same structures, with no atom moved, a second potential, PET-OMat, has 0.33 eV."]}, "run_times": {"this_property": ["The learned potential PET-MAD, relaxations and nudged elastic bands for a vacancy's hops, then single points of the smaller cell in PET-OMat (79 atoms, at least 6 paths, minima and saddles relaxed again with 319 atoms): 43 min on 16 vCPUs (AMD EPYC).", "The learned potential PET-MAD, finite-difference Hessian to precondition DFT's steps, 2 runs (79 atoms): 1.8 min each on 4 vCPUs (AMD EPYC).", "r²SCAN+rVV10 single point, 4 runs (79 atoms, 1 k-point, charged cell): 16 to 21 s each on 16 vCPUs (AMD EPYC), summing to 73 s.", "Together these used 12 vCPU-hours."]}}